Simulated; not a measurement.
{"property": "core-level binding energies and their shifts (XPS)", "surface": "hydroxylated MgO(111), with 13.1 bridging OH per nm²", "species": "What this step leaves on the surface.", "step": "Oxidant's insertion, on hydroxylated MgO(111), with 13.1 bridging OH per nm²: first MgCp₂ binds at O–H and loses Cp as CpH; and in this step O₃ adds across a C–C bond of the grafted group's Cp", "equation": "O–Mg(C₅H₅)* + O₃ → O–Mg(C₅H₅O₃)*", "notation": "A star marks what is bound to the surface. The atoms before a grafted atom count the surface's hydrogens that its ligands have taken, and it may be bonded to more. Cp is cyclopentadienyl.", "molecules": ["MgCp₂, bis(cyclopentadienyl)magnesium", "O₃, ozone"], "structure_from": "r²SCAN+rVV10 in our DFT code relaxed it, after a search with a learned potential. In that functional the step's energy is -1.23 eV, where a negative one is downhill. That doesn't show that the step occurs, and the product may have lower forms.", "series": ["Core levels after a step on several surfaces: first MgCp₂ binds at X–H and loses Cp as CpH; and in this step O₃ adds across a C–C bond of the grafted group's Cp, changing the surface"], "slab": "The slab was cut from the bulk crystal, with 3 layers of Mg, of which the lowest is held. Both its outer planes are of OH. Here its cell has 51 O, 37 Mg, 28 H and 5 C in all, on 0.91 nm², which makes 1.09 of the added species per nm².", "definition": "A binding energy is the energy that takes one electron out of that atom's core shell, with the other electrons relaxed and the nuclei held, as in the main line of an X-ray photoelectron spectrum (XPS). It counts from the clean face's vacuum level, with the substrate's own lines held where they are on the clean face, as spectra are aligned in practice. A measured spectrum counts from the sample's Fermi level, and so lies several eV lower, so it's the distances between the lines here, the substrate's included, that compare with one. A shift is this line less the other, so that a positive one is a higher binding energy. Its initial-state part is the change in the depth of the shell's Kohn–Sham level without a hole, and its final-state part is the rest, which is negative where the hole is better screened. Satellites, multiplets and vibrations are left out.", "method": "Plane-wave PAW DFT in VASP 6.6.1, in r²SCAN, HSE06 and PBEsol, all on that one structure, with a cutoff of 450 eV, real-space projectors, Gaussian smearing of 0.05 eV, the Γ point, and the Coulomb kernel cut off across the vacuum. The PAW files are O, Mg_GW, H and C. Each energy is the difference of two self-consistent total energies, with and without the hole (ΔSCF). The hole is spherical and has no spin, and the rest of the core is frozen. The runs have no spin. The electron leaves the slab. Our own classical correction turns the thin slab, with a hole in every cell, into a thick solid with one hole. It treats the hole as a charge in a layered dielectric (after Komsa and Pasquarello, Phys. Rev. Lett. 110, 095505, 2013), whose permittivity is the slab's own answer to a field in r²SCAN. With a hole the bands' fillings are held, with few or no empty bands, so VASP's warnings of too few bands and of their order are expected. The energy is minimised until a step gains under 3 meV, or for at most 16 steps (twice, if those still gain over 30), in PBEsol from the ground state's orbitals, and then in each other functional from the last one's. That aims at the state which grows out of the ground state, though where the hole pulls an empty level down, electrons can drift into it. Charges are Bader's, from critic2, and count the hole's own. They're only a rough guide to a shift, since a hole makes its atom's basin swell, and the border between two atoms of one element moves easily. So a species' gain of Bader electrons overstates what the hole draws from the slab, most of all where its atom is bonded to the surface. A bond here is a distance within about 0.4 Å of the sum of two covalent radii.", "scale": "The calculation gives only differences, so each functional is made to match one measured line of each element, which no shift depends on: Mg 2p3/2 at 49.5 eV from the Fermi level in magnesium (as given by the X-Ray Data Booklet), with HSE06 made to match r²SCAN on MgCp2 gas instead; O 1s at 539.9 eV in H2O gas (as given by Ozaki et al., 2016); C 1s at 290.84 eV in CH4 gas (as given by Wang and Chong, 2025). ", "known_errors": "Our lab check was on OH, water and small molecules on oxides, half of them on TiO₂. r²SCAN missed 14 measured shifts between two lines of one element in one sample by 0.30 eV on average, or 11% of their mean size (HSE06 by 0.31 eV and PBEsol by 0.29 eV), and by 1.1 at most, and had the right sign in 14 of the 14 of 0.2 eV or more. It missed 4 distances between lines of unlike elements by 0.34 eV on average, or 0.16% (HSE06 by 0.26 eV and PBEsol by 0.53 eV), and by 0.5 at most. That met our own marks. It had no case like this one, with such a species on this sort of substrate, so these values' errors may be larger. The scale of Mg is set in a metallic crystal, and carries over to other materials less well. On such scales r²SCAN's binding energies of gases were off from measurements by -0.1 to +0.1 eV for Sn, -1.2 to -0.3 eV for Ti, -1.1 to -0.3 eV for Cr, +0.3 to +0.4 eV for Fe and +0.2 to +0.9 eV for Co (at most 0.3%), and no other element was tested. A distance between such a line and another element's has that error too, and shifts between like compounds should be surer. On the molecules by which we chose the PAW files, r²SCAN's shifts differed on average from those of all-electron PySCF, whose whole core relaxes, by 0.29 eV for Mg (12%; 4 molecules; 0.07 eV in the final-state part alone), 0.03 eV for O (2%; 8 molecules; 0.05 eV in the final-state part alone) and 0.05 eV for C (1%; 10 molecules; 0.03 eV in the final-state part alone). In tests on a few insulators and semiconductors, a line moved by 0.03 eV on average and 0.16 at most with the holes twice as far apart, at the same coverage (21 holes, in PBEsol); by 0.03 eV on average and 0.10 at most with a thicker slab (9 holes, in PBEsol); by 0.01 eV on average and 0.08 at most with a finer k-mesh (15 holes, in PBEsol); by 0.03 eV on average and 0.13 at most with a cutoff of 600 eV and exact projectors (9 holes, in r²SCAN). Between our thin slabs of one compound, the distance of the substrate's own lines from each other varies by up to about 0.4 eV (0.7 in SrTiO₃). No shift of a surface species from a free molecule was checked against measurements, and such a one also has the error of the face's vacuum level. The lines are for this coverage, and include the field of the species in the other cells. In three PBEsol tests outside metals, a quarter of the coverage moved a line by 0.14 to 0.37 eV, or 14 to 27% of the species' change to the vacuum level. A line also depends on its structure: bonds 0.02 Å shorter moved one molecule's Hf 4f by 0.22 eV.", "substrate": {"about": "Its own lines are of a hole on one atom near the clean slab's middle, which is only 3 Å under its outermost atoms, moved by their initial-state shifts to the mean of that element's atoms there.", "binding_energy_eV": {"Mg 2p3/2": {"r²SCAN": 51.51, "HSE06": 51.55, "PBEsol": 51.35}, "O 1s": {"r²SCAN": 532.23, "HSE06": 532.09, "PBEsol": 532.36}}, "electronic_permittivity_in_the_slab's_middle_in_r²SCAN": 2.9, "change_of_the_vacuum_level_from_the_clean_face's_in_r²SCAN_eV": 2.76}, "lines": [{"line": "Mg 2p3/2", "atom": "Mg1", "which_is": "Mg in C5H5MgO3, bonded to C, and to 3 O of the surface", "atoms_like_it_with_itself": 1, "bond_lengths_ang": {"C": [2.19], "surface O": [1.87, 2.03, 2.06]}, "height_over_the_clean_face's_outermost_heavy_atom_ang": 1.2, "binding_energy_eV": {"r²SCAN": 52.17, "HSE06": 52.21, "PBEsol": 52.05}, "shifts": [{"from": "the substrate's own line", "eV": {"r²SCAN": 0.65, "HSE06": 0.66, "PBEsol": 0.7}, "initial-state_part_in_r²SCAN_eV": 0.69, "final-state_part_in_r²SCAN_eV": -0.04}, {"from": "free MgCp2's Mg bonded to 10 C", "eV": {"r²SCAN": -4.5, "HSE06": -4.45, "PBEsol": -4.45}, "initial-state_part_in_r²SCAN_eV": -3.68, "final-state_part_in_r²SCAN_eV": -0.82}], "in_r²SCAN": {"bader_charge_without_and_with_the_hole_e": [1.62, 2.1], "species'_gain_of_bader_electrons_with_the_hole": 0.24, "correction_for_the_hole's_images_already_included_eV": 3.41}}, {"line": "O 1s", "atom": "O2", "which_is": "O in C5H5MgO3, bonded to C and O", "atoms_like_it_with_itself": 2, "bond_lengths_ang": {"C": [1.44], "O": [1.45]}, "height_over_the_clean_face's_outermost_heavy_atom_ang": 4.3, "doubt": "Its energy was slow to settle, probably as electrons drifted into a level that the hole pulls down. So every functional's value may include some or all of that transfer, and a measured line may be split, or lie higher. ", "binding_energy_eV": {"r²SCAN": 536.15, "HSE06": 536.33, "PBEsol": 536.22}, "shifts": [{"from": "the substrate's own line", "eV": {"r²SCAN": 3.92, "HSE06": 4.24, "PBEsol": 3.86}, "initial-state_part_in_r²SCAN_eV": 3.77, "final-state_part_in_r²SCAN_eV": 0.15}, {"from": "free O3's O bonded to O", "eV": {"r²SCAN": -5.6, "HSE06": -5.43, "PBEsol": -5.55}, "initial-state_part_in_r²SCAN_eV": -3.77, "final-state_part_in_r²SCAN_eV": -1.83}], "in_r²SCAN": {"bader_charge_without_and_with_the_hole_e": [-0.55, -0.31], "species'_gain_of_bader_electrons_with_the_hole": 0.09, "range_of_the_like_atoms'_initial-state_shifts_from_this_one_eV": [0.0, 0.08], "correction_for_the_hole's_images_already_included_eV": 3.77}}, {"line": "C 1s", "atom": "C3", "which_is": "C in C5H5MgO3, bonded to H, O and 2 C", "atoms_like_it_with_itself": 2, "bond_lengths_ang": {"H": [1.1], "O": [1.44], "C": [1.5, 1.57]}, "height_over_the_clean_face's_outermost_heavy_atom_ang": 3.1, "binding_energy_eV": {"r²SCAN": 289.33, "HSE06": 289.46, "PBEsol": 289.37}, "shifts": [{"from": "free MgCp2's C bonded to H, 2 C and Mg", "eV": {"r²SCAN": -0.64, "HSE06": -0.55, "PBEsol": -0.71}, "initial-state_part_in_r²SCAN_eV": -0.12, "final-state_part_in_r²SCAN_eV": -0.52}], "in_r²SCAN": {"bader_charge_without_and_with_the_hole_e": [0.42, -0.58], "species'_gain_of_bader_electrons_with_the_hole": 0.09, "correction_for_the_hole's_images_already_included_eV": 3.68}}, {"line": "O 1s", "atom": "O4", "which_is": "O in C5H5MgO3, bonded to 2 O", "atoms_like_it_with_itself": 1, "bond_lengths_ang": {"O": [1.44, 1.45]}, "height_over_the_clean_face's_outermost_heavy_atom_ang": 4.7, "doubt": "Its energy was slow to settle, probably as electrons drifted into a level that the hole pulls down. So every functional's value may include some or all of that transfer, and a measured line may be split, or lie higher. ", "binding_energy_eV": {"r²SCAN": 536.97, "HSE06": 537.27, "PBEsol": 537.01}, "shifts": [{"from": "the substrate's own line", "eV": {"r²SCAN": 4.74, "HSE06": 5.18, "PBEsol": 4.65}, "initial-state_part_in_r²SCAN_eV": 4.95, "final-state_part_in_r²SCAN_eV": -0.21}, {"from": "free O3's O bonded to 2 O", "eV": {"r²SCAN": -10.33, "HSE06": -10.25, "PBEsol": -10.24}, "initial-state_part_in_r²SCAN_eV": -7.6, "final-state_part_in_r²SCAN_eV": -2.73}], "in_r²SCAN": {"bader_charge_without_and_with_the_hole_e": [-0.07, 0.0], "species'_gain_of_bader_electrons_with_the_hole": 0.11, "correction_for_the_hole's_images_already_included_eV": 3.76}}, {"line": "C 1s", "atom": "C5", "which_is": "C in C5H5MgO3, bonded to H, 2 C and Mg", "atoms_like_it_with_itself": 1, "bond_lengths_ang": {"H": [1.09], "C": [1.46, 1.52], "Mg": [2.19]}, "height_over_the_clean_face's_outermost_heavy_atom_ang": 3.3, "binding_energy_eV": {"r²SCAN": 286.61, "HSE06": 286.61, "PBEsol": 286.78}, "shifts": [{"from": "free MgCp2's C bonded to H, 2 C and Mg", "eV": {"r²SCAN": -3.37, "HSE06": -3.4, "PBEsol": -3.3}, "initial-state_part_in_r²SCAN_eV": -2.52, "final-state_part_in_r²SCAN_eV": -0.85}], "in_r²SCAN": {"bader_charge_without_and_with_the_hole_e": [-0.37, -1.22], "species'_gain_of_bader_electrons_with_the_hole": 0.1, "correction_for_the_hole's_images_already_included_eV": 3.68}}, {"line": "C 1s", "atom": "C6", "which_is": "C in C5H5MgO3, bonded to H and 2 C", "atoms_like_it_with_itself": 1, "bond_lengths_ang": {"H": [1.08], "C": [1.36, 1.5]}, "height_over_the_clean_face's_outermost_heavy_atom_ang": 3.1, "binding_energy_eV": {"r²SCAN": 286.89, "HSE06": 286.92, "PBEsol": 287.02}, "shifts": [{"from": "free MgCp2's C bonded to H, 2 C and Mg", "eV": {"r²SCAN": -3.08, "HSE06": -3.09, "PBEsol": -3.06}, "initial-state_part_in_r²SCAN_eV": -2.1, "final-state_part_in_r²SCAN_eV": -0.98}], "in_r²SCAN": {"bader_charge_without_and_with_the_hole_e": [-0.12, -1.23], "species'_gain_of_bader_electrons_with_the_hole": 0.1, "correction_for_the_hole's_images_already_included_eV": 3.66}}, {"line": "C 1s", "atom": "C7", "which_is": "C in C5H5MgO3, bonded to H and 2 C", "atoms_like_it_with_itself": 1, "bond_lengths_ang": {"H": [1.09], "C": [1.36, 1.46]}, "height_over_the_clean_face's_outermost_heavy_atom_ang": 3.3, "binding_energy_eV": {"r²SCAN": 287.81, "HSE06": 287.92, "PBEsol": 287.86}, "shifts": [{"from": "free MgCp2's C bonded to H, 2 C and Mg", "eV": {"r²SCAN": -2.16, "HSE06": -2.09, "PBEsol": -2.22}, "initial-state_part_in_r²SCAN_eV": -1.41, "final-state_part_in_r²SCAN_eV": -0.75}], "in_r²SCAN": {"bader_charge_without_and_with_the_hole_e": [-0.08, -1.19], "species'_gain_of_bader_electrons_with_the_hole": 0.11, "correction_for_the_hole's_images_already_included_eV": 3.66}}, {"line": "O 1s", "atom": "O8", "which_is": "surface O bonded to H and 3 Mg, and to Mg of the species", "atoms_like_it_with_itself": 2, "bond_lengths_ang": {"H": [0.97], "Mg": [2.09, 2.11, 2.16], "species Mg": [2.06]}, "height_over_the_clean_face's_outermost_heavy_atom_ang": 0.1, "binding_energy_eV": {"r²SCAN": 534.45, "HSE06": 534.34, "PBEsol": 534.4}, "shifts": [{"from": "the substrate's own line", "eV": {"r²SCAN": 2.22, "HSE06": 2.25, "PBEsol": 2.04}, "initial-state_part_in_r²SCAN_eV": 1.67, "final-state_part_in_r²SCAN_eV": 0.55}], "in_r²SCAN": {"bader_charge_without_and_with_the_hole_e": [-1.49, -0.9], "range_of_the_like_atoms'_initial-state_shifts_from_this_one_eV": [0.0, 0.22], "correction_for_the_hole's_images_already_included_eV": 3.31}}, {"line": "O 1s", "atom": "O9", "which_is": "surface O bonded to 3 Mg, and to Mg of the species", "atoms_like_it_with_itself": 1, "bond_lengths_ang": {"Mg": [1.99, 1.99, 2.0], "species Mg": [1.87]}, "height_over_the_clean_face's_outermost_heavy_atom_ang": 0.0, "binding_energy_eV": {"r²SCAN": 531.39, "HSE06": 531.27, "PBEsol": 531.55}, "shifts": [{"from": "the substrate's own line", "eV": {"r²SCAN": -0.84, "HSE06": -0.82, "PBEsol": -0.82}, "initial-state_part_in_r²SCAN_eV": -0.91, "final-state_part_in_r²SCAN_eV": 0.07}], "in_r²SCAN": {"bader_charge_without_and_with_the_hole_e": [-1.62, -0.89], "correction_for_the_hole's_images_already_included_eV": 3.24}}], "agreement_of_the_functionals": {"shifts_whose_sign_they_agree_on": 12, "shifts_whose_sign_they_disagree_on": 0, "their_mean_span": "0.16 eV, or 5% of the shifts' mean size"}, "clean_face's_top_atoms'_binding_energies_in_r²SCAN_eV": ["O bonded to H and 3 Mg, 0.0 Å deep: 534.41", "Mg bonded to 6 O, 1.1 Å deep: 51.65", "O bonded to 6 Mg, 2.3 Å deep: 532.23"], "structure": {"about": "In Å, with z along the outward normal. The atoms with lines are numbered, and the rest of the species and the slab's nearest atoms follow.", "cell_ang": [[10.276, 0.0, 0.0], [-5.138, 8.899, 0.0], [0.0, 0.0, 23.0]], "atoms": ["Mg1 0.00 0.00 0.00", "O2 -3.29 -2.37 3.04", "C3 -2.72 -1.71 1.89", "O4 -2.20 -3.18 3.53", "C5 -0.67 -0.34 2.06", "C6 -3.03 -0.24 1.91", "C7 -1.88 0.46 2.12", "O8 -1.74 -0.15 -1.09", "O9 0.74 1.24 -1.19", "C -1.17 -1.77 2.16", "H -3.01 -2.25 0.99", "H -4.03 0.15 1.92", "H -1.87 1.53 2.28", "H 0.12 -0.08 2.76", "H -0.68 -2.52 1.53", "O -1.12 -2.23 3.51", "H -2.35 -0.13 -0.33", "H -1.83 -3.18 -0.28", "Mg 1.65 -0.11 -2.31", "Mg 1.59 2.74 -2.19", "Mg -0.91 1.37 -2.30", "O 0.69 -1.61 -1.04", "H -4.43 -1.58 -0.29", "Mg -0.97 -1.66 -2.32", "Mg -3.50 -0.14 -2.33", "H 0.64 -2.39 -0.47", "H -4.32 1.27 -0.27", "O -4.33 -1.61 -1.24", "O -1.79 -3.12 -1.23", "O -0.10 -0.19 -3.49", "H -1.72 2.78 -0.28", "O 2.50 1.32 -3.52", "O -0.09 2.82 -3.52", "O -2.64 1.33 -3.50", "O 3.35 -0.17 -1.24", "O -2.65 -1.64 -3.50", "O -4.33 1.33 -1.23", "O -1.81 2.83 -1.23", "H 3.28 -0.11 -0.29", "O 3.35 2.80 -1.21"]}, "run_times": ["the ground state of a slab in VASP, in PBEsol and then r²SCAN and then HSE06, with its answer to a field (121 atoms): 609 s on 16 vCPUs (AMD EPYC).", "a core hole of a slab in VASP, in PBEsol and then r²SCAN and then HSE06, 9 runs (121 atoms): 288 to 509 s each on 16 vCPUs (AMD EPYC, Intel Xeon)."]}